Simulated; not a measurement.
{"property": "formation energy and charge levels of a defect in a 2D semiconductor or insulator", "host": "monolayer SnO (litharge type)", "formula": "SnO", "defect": "In on a site of Sn", "symbol": "In_Sn", "series": ["Atoms on a site of Sn, in monolayer SnO, with what is put in changing", "Monolayers with In on the site of a cation, with the host changing"], "method": "Plane-wave PAW DFT in our DFT code, on a free-standing monolayer that repeats only in its plane, with no symmetry and no vibrations. r²SCAN+rVV10 made 64 rough relaxations in a cell of 64 sites at one k-point, from different sites, remade bonds, random moves and net spins, and from the lowest neutral shapes among 120 relaxations in the learned potential PET-MAD and in another. r²SCAN+rVV10 relaxed the lowest few at each charge in the main cell of 100 sites at Γ, and HSE06, which has no dispersion here, relaxed the lowest few of those, and each charge's shape at the next. r²SCAN+rVV10 also tried HSE06's lowest. rev-vdW-DF2 relaxed only r²SCAN+rVV10's lowest, or failing that HSE06's. Each of these three functionals has its own lattice, which is held. Forces were brought under 0.025 eV/Å. The charges from −2 to +2 were tried. The screened hybrid is a single point on HSE06's structure. It is r²SCAN with a share of exact exchange that follows the sheet's calculated screening, from 21% at short range to 100% at long range. Spin–orbit coupling is only in the values that name it, which are single points with any moment along the normal. Each listed charge's lowest state in the main cell was tested by our DFT code's search for lower electronic states. A charged cell is corrected to a lone defect by our own form of the dielectric-slab correction (after Komsa and others, Phys. Rev. X 4, 031044), with r²SCAN+rVV10's static polarisabilities and the far atoms' potentials.", "lab_check_and_known_error": "This kind missed its lab check for levels, sites and ionisation energies, and passed it for the type of doping. The levels were measured by tunnelling in Mo and W dichalcogenides on substrates, while these sheets are free, and are themselves uncertain by 0.1 to 0.35 eV. With spin–orbit shifts added, HSE06's one-electron levels missed 21 measured depths by 0.30 eV on average (14% of the gap, against a mark of 10%), mostly by being shallower, and ordered 87% of clearly different pairs rightly. Its charge transition levels missed 12 by 0.29 eV (15%), the screened hybrid's by 0.27 (14%), and both ordered only 55% rightly. HSE06 had the measured type of doping in 24 of 26 cases, and the site, shape or spin in 10 of 14, some of them measured on thicker crystals, and two hosts' ionisation energies missed by 3% on average. Before doubtful measurements were set aside those were 25 of 29, 10 of 15 and, for three hosts, 6%. No formation energy was checked against a measurement. In r²SCAN+rVV10, and mostly in Mo and W dichalcogenides, a cell about twice as large moved formation energies and levels by 0.02 eV on average (under 1% of the mean energy or gap), though a shallow carrier's can move by 0.2. In that functional VASP repeated 49 formation energies to 0.02 eV on average (0.7% of their mean size), and 99 levels to under 0.01 eV (0.3% of the gap). In 59 cases from across this kind, a search with three times the starts found an HSE06 state that was over 0.1 eV lower (4% of a typical gap) at 10 of 195 charges, by up to 0.85 eV, though at none in a Mo or W dichalcogenide.", "definitions": "A defect counts as named while its guests stay near their sites and no other atom leaves its own by most of a bond. Other defects of the same atoms, such as swaps, weren't searched in full. Charge transition levels are thermodynamic, between the lowest shapes and spins found at each charge, and include the weakly screened energy of charging a sheet in vacuum. Of the band gaps, only the screened hybrid's and G₀W₀'s have that energy too, so a level just beyond another method's edge (a negative depth) can be inside a free sheet's gap. The screened hybrid's depths can be a few tenths of an eV too large, as its gap is mostly wider than G₀W₀'s and lacks spin–orbit coupling. A substrate or a dielectric would narrow the gap, and make donors and acceptors shallower. A carrier spreads over the cell if its mean weight on the outer half of the atoms is over 60% of that on all. A charge that is only such a carrier isn't counted, and a method that doesn't hold a charge has no value for its levels. A defect that is positive at mid-gap acts as a donor, and one that is negative as an acceptor, while a neutral one may still be a deep trap. There two charges are given where a level lies within 0.1 eV, and a neutral defect's spread carrier counts as given up. The screening length is 2π times the in-plane polarisability. One-electron levels are Kohn–Sham eigenvalues above that method's valence band, aligned by the far atoms with no charge correction. They're among the ten bands on either side of the last filled one, less those that spread over the cell. Without spin or spin–orbit coupling each holds two electrons. HSE06's solid reservoirs have r²SCAN+rVV10's cells, which are scaled to its own minimum unless they hold layers, chains or molecules. In a limit that is rich in one of the host's elements, the monolayer sets the other's, and no further compound is considered. A method in which the monolayer is unstable against its elements has no such limits. Heights count from the bent sheet, and nearest atoms are in Å from the defect's middle, with z along the normal. Moments are Hirshfeld's. A small v is a vacancy.", "notes": ["The defects' structures include a slight distortion of the whole sheet.", "In_Sn(+1) is counted, in r²SCAN+rVV10 and the runs that start from it, with another shape. There: One In lies 0.52 Å inwards and 0.40 Å sideways from a site of Sn, with 4 O at 2.09 (×3) and 2.16 Å and 5 Sn at 2.97, 3.35 (×2) and 3.37 (×2) Å. The sheet bends by 0.3 Å across the cell.", "In_Sn(-2) is counted, in r²SCAN+rVV10 and the runs that start from it, with another shape. There: One O lies 0.82 Å along the normal and 0.52 Å sideways from a site of O, with 3 Sn at 2.10 (×2) and 2.14 Å. From it, that site's other neighbours are 4 O at 2.59 (×2), 2.92 and 2.95 Å and 1 Sn at 3.17 Å. One In lies 0.24 Å outwards from a site of Sn, with 4 O at 2.41 and 2.44 (×3) Å. The sheet bends by 0.2 Å across the cell.", "In_Sn(-2) bends or strains the whole cell, so its energy depends on the cell's size.", "In_Sn(-2) fits the model of its charge poorly, so its correction is less sure.", "At the charge +2, r²SCAN+rVV10 didn't hold a further hole at the defect.", "In the screened hybrid the charge -2 isn't listed as stable, since it's the lowest only at Fermi levels where the perfect sheet itself traps carriers, or within 0.05 eV of those."], "host_values": {"lattice_constants_Å": {"HSE06": [3.778], "r²SCAN+rVV10": [3.755], "rev-vdW-DF2": [3.815]}, "bonds_in_HSE06_Å": {"Sn–O": [2.22]}, "band_gap_eV": {"HSE06": 3.99, "screened hybrid": 5.62, "r²SCAN+rVV10": 3.42, "rev-vdW-DF2": 3.05, "r²SCAN+rVV10 with spin–orbit coupling": 3.41, "G₀W₀ from r²SCAN, on HSE06's structure": 5.5}, "valence_band_from_the_vacuum_eV": {"HSE06": -6.1, "screened hybrid": -7.05, "r²SCAN+rVV10": -5.85, "rev-vdW-DF2": -5.58, "r²SCAN+rVV10 with spin–orbit coupling": -5.86}, "static_screening_length_in_r²SCAN+rVV10_Å": 35.6, "carriers_trapped_by_the_perfect_sheet": {"about": "In the same cells and methods, the sheet with no defect was searched for a pair of holes or of electrons that traps itself, from joined atoms and broken bonds, and in HSE06 for a single carrier, from a few distortions. A positive depth means that they are lower trapped than in the band, and a negative one that the state is metastable. No barrier to trapping was calculated, and none of this was checked against a measurement.", "states": [{"carriers": "an electron", "structure_in_HSE06": "Of the host's atoms, these have drawn apart: O–Sn from 2.22 to 3.40 Å (×2). The sheet bends by 0.2 Å across the cell. The largest moment is 0.62 μB, on Sn.", "transition": "(0/-1)", "below_the_conduction_band_eV": {"HSE06": 0.28, "screened hybrid": 0.99}}, {"carriers": "two electrons", "structure_in_HSE06": "Of the host's atoms, these have drawn together: Sn–Sn from 3.78 to 2.96 Å. Of the host's atoms, these have drawn apart: O–Sn from 2.22 to 3.37 Å (×2) and O–Sn from 2.22 to 3.41 Å (×2). The sheet bends by 0.2 Å across the cell.", "transition": "(0/-2)", "below_the_conduction_band_eV": {"HSE06": 0.14, "screened hybrid": 0.84, "r²SCAN+rVV10": -0.21}}, {"carriers": "a hole", "structure_in_HSE06": "No bond is made or broken. The largest moment is 0.52 μB, on Sn.", "transition": "(+1/0)", "above_the_valence_band_eV": {"HSE06": 0.01, "screened hybrid": 0.78}}, {"carriers": "two holes", "structure_in_HSE06": "One O lies 0.25 Å from the sheet's middle plane, with 1 O at 1.45 Å and 2 Sn at 2.18 and 2.20 Å. A site of O is empty, and around it Sn–Sn is 3.74, 3.85, 3.89, 4.02, 4.16 and 4.33 Å, against 3.54 and 3.78 Å in the perfect sheet. Of the host's atoms, these have drawn apart: O–Sn from 2.22 to 2.68 Å and O–Sn from 2.22 to 2.90 Å. The sheet bends by 0.3 Å across the cell.", "transition": "(+2/0)", "above_the_valence_band_eV": {"HSE06": -1.02, "screened hybrid": -0.39, "r²SCAN+rVV10": -1.55}}]}, "formation_energy_eV_per_formula_unit": {"HSE06": -2.35, "r²SCAN+rVV10": -2.63, "rev-vdW-DF2": -2.62}}, "formation_energy_when_neutral_eV": {"from solid In (I4/mmm) and α-Sn": {"HSE06": 0.74, "r²SCAN+rVV10": 0.69, "rev-vdW-DF2": 0.95}, "on the two limits": "They are lower bounds, since a guest's own compounds with the host's elements may form first, which can raise them by several eV.", "Sn-rich, with In from solid In (I4/mmm)": {"HSE06": 0.74, "r²SCAN+rVV10": 0.69, "rev-vdW-DF2": 0.95}, "O-rich, with In from solid In (I4/mmm)": {"HSE06": -1.61, "r²SCAN+rVV10": -1.94, "rev-vdW-DF2": -1.67}}, "charge_with_the_Fermi_level_at_mid_gap": {"HSE06": "-1", "screened hybrid": "0 or -1", "r²SCAN+rVV10": "-1", "rev-vdW-DF2": "-1"}, "charges_stable_within_the_gap": {"HSE06": [1, 0, -1], "screened hybrid": [1, 0, -1]}, "charge_transition_levels": [{"transition": "(+1/0)", "caution": "Some of these results are doubtful; see the notes after them.", "from_the_vacuum_eV": {"HSE06": -5.33, "screened hybrid": -5.65, "r²SCAN+rVV10": -5.62, "rev-vdW-DF2": -5.35, "r²SCAN+rVV10 with spin–orbit coupling": -5.63}, "above_the_valence_band_eV": {"HSE06": 0.77, "screened hybrid": 1.41, "r²SCAN+rVV10": 0.23, "rev-vdW-DF2": 0.24, "r²SCAN+rVV10 with spin–orbit coupling": 0.23}, "below_the_conduction_band_eV": {"HSE06": 3.22, "screened hybrid": 4.21, "r²SCAN+rVV10": 3.18, "rev-vdW-DF2": 2.81, "r²SCAN+rVV10 with spin–orbit coupling": 3.17}, "notes_on_the_results": {"caution": ["At the charge +1, r²SCAN+rVV10 has another shape or spin than HSE06, and rev-vdW-DF2 starts from that."]}}, {"transition": "(0/-1)", "from_the_vacuum_eV": {"HSE06": -4.28, "screened hybrid": -4.33, "r²SCAN+rVV10": -4.3, "rev-vdW-DF2": -4.37, "r²SCAN+rVV10 with spin–orbit coupling": -4.31}, "above_the_valence_band_eV": {"HSE06": 1.82, "screened hybrid": 2.73, "r²SCAN+rVV10": 1.55, "rev-vdW-DF2": 1.21, "r²SCAN+rVV10 with spin–orbit coupling": 1.55}, "below_the_conduction_band_eV": {"HSE06": 2.18, "screened hybrid": 2.89, "r²SCAN+rVV10": 1.87, "rev-vdW-DF2": 1.84, "r²SCAN+rVV10 with spin–orbit coupling": 1.86}}, {"transition": "(-1/-2)", "caution": "Some of these results are doubtful; see the notes after them.", "from_the_vacuum_eV": {"HSE06": -1.78, "screened hybrid": -1.87, "r²SCAN+rVV10": -1.72, "rev-vdW-DF2": -1.63, "r²SCAN+rVV10 with spin–orbit coupling": -1.74}, "above_the_valence_band_eV": {"HSE06": 4.32, "screened hybrid": 5.19, "r²SCAN+rVV10": 4.13, "rev-vdW-DF2": 3.95, "r²SCAN+rVV10 with spin–orbit coupling": 4.12}, "below_the_conduction_band_eV": {"HSE06": -0.33, "screened hybrid": 0.43, "r²SCAN+rVV10": -0.72, "rev-vdW-DF2": -0.9, "r²SCAN+rVV10 with spin–orbit coupling": -0.71}, "notes_on_the_results": {"caution": ["In HSE06 and the screened hybrid the perfect sheet's own level for trapped electrons is deeper than this one or within 0.2 eV of it, so in this step the defect holds them little better, if at all. At the charge -2, r²SCAN+rVV10 has another shape or spin than HSE06, and rev-vdW-DF2 starts from that. At the charge -2 the carrier is lower when spread over the cell in r²SCAN+rVV10, where a higher state that holds it is counted."]}}], "agreement_of_the_methods": "HSE06, r²SCAN+rVV10 and rev-vdW-DF2 agree on the sign of the formation energy from the elements, and span 0.26 eV, or 27% of the largest. HSE06, screened hybrid, r²SCAN+rVV10 and rev-vdW-DF2 agree on its charge at mid-gap, though a level lies close to there. From the vacuum, the 4 functionals' (+1/0) levels span 0.32 eV, or 8% of HSE06's gap. From the vacuum, the 4 functionals' (0/-1) levels span 0.09 eV, or 2% of HSE06's gap. From the vacuum, the 4 functionals' (-1/-2) levels span 0.24 eV, or 6% of HSE06's gap.", "states": [{"charge": 1, "method": "HSE06", "net_spin_μB": 0, "structure": "One O lies 0.73 Å along the normal and 0.68 Å sideways from a site of O, with 1 In at 2.00 Å and 2 Sn at 2.13 and 2.19 Å. From it, that site's other neighbours are 1 Sn at 3.44 Å. One O lies 0.72 Å along the normal and 0.68 Å sideways from a site of O, with 1 In at 2.00 Å and 2 Sn at 2.13 and 2.18 Å. From it, that site's other neighbours are 1 Sn at 3.43 Å. One In lies 0.48 Å inwards from a site of Sn, with 4 O at 2.00 (×2) and 2.10 (×2) Å and 2 Sn at 3.25 Å. The sheet bends by 0.2 Å across the cell.", "Bader_charges_e": ["O -1.30", "O -1.30", "In +1.87"], "one_electron_levels_in_the_gap_eV": {"HSE06": ["3.01: empty, 38% on O, 33% on In, 29% on Sn", "3.53: empty, 71% on Sn, 29% on O", "3.67: empty, 62% on Sn, 30% on O, 8% on In"], "r²SCAN+rVV10 with spin–orbit coupling": ["1.27 (×2): empty", "3.34 (×2): empty", "3.40 (×2): empty"]}, "charge_correction_eV": 0.77, "nearest_atoms": ["O 0.68 1.88 0.59", "O -0.67 -1.88 0.58", "In 0.00 0.00 0.47", "O -1.83 0.42 -0.47", "O 1.83 -0.42 -0.47", "Sn 1.92 2.08 -1.13", "Sn -1.92 -2.08 -1.14", "Sn 0.16 3.90 1.22", "Sn -0.16 -3.90 1.22", "O -1.49 3.75 -0.14", "O 1.49 -3.75 -0.14", "Sn 1.99 -2.22 -1.56", "Sn -1.99 2.23 -1.56", "O 2.04 3.97 -0.06", "O -2.04 -3.97 -0.06", "O 3.67 1.71 -0.02", "O -3.68 -1.71 -0.02"]}, {"charge": 0, "method": "HSE06", "net_spin_μB": 1, "structure": "One In lies 0.16 Å inwards and 0.22 Å sideways from a site of Sn, with 4 O at 2.18 (×2) and 2.21 (×2) Å.", "largest_moments_μB": ["In 0.65", "O 0.06", "O 0.06", "O 0.06", "O 0.06"], "Bader_charges_e": ["In +1.30"], "one_electron_levels_in_the_gap_eV": {"HSE06": ["0.36: up, filled, 52% on In, 30% on O, 17% on Sn", "2.20: down, empty, 58% on In, 27% on O, 14% on Sn"], "r²SCAN+rVV10 with spin–orbit coupling": ["0.27: filled", "1.64: empty"]}, "nearest_atoms": ["In 0.00 0.00 0.97", "O 1.95 0.01 0.00", "O 0.02 1.96 0.01", "O -1.91 0.02 -0.14", "O 0.01 -1.92 -0.13", "Sn 1.93 1.93 -1.18"]}, {"charge": -1, "method": "HSE06", "net_spin_μB": 0, "structure": "One In lies 0.29 Å outwards and 0.20 Å sideways from a site of Sn, with 4 O at 2.41 (×2) and 2.56 (×2) Å.", "Bader_charges_e": ["In +0.74"], "one_electron_levels_in_the_gap_eV": {"HSE06": ["0.09: filled, 61% on Sn, 38% on O", "0.13: filled, 60% on Sn, 39% on O", "0.17: filled, 60% on Sn, 39% on O", "0.57: filled, 56% on In, 29% on O, 16% on Sn"], "r²SCAN+rVV10 with spin–orbit coupling": ["0.02 (×2): filled", "0.06 (×2): filled", "0.10 (×2): filled", "0.16 (×4): filled", "0.71 (×2): filled"]}, "charge_correction_eV": 0.75, "nearest_atoms": ["In 0.00 0.00 1.46", "O 1.97 -0.02 0.07", "O -0.01 1.97 0.07", "O -0.01 -2.00 -0.14", "O -2.00 0.00 -0.14", "Sn 1.85 1.85 -1.10"]}, {"charge": -2, "method": "HSE06", "net_spin_μB": 1, "structure": "One In lies 0.29 Å outwards and 0.28 Å sideways from a site of Sn, with 2 O at 2.37 Å. From it, that site's other neighbours are 2 O at 2.59 Å. Of the host's atoms, these have drawn apart: O–Sn from 2.22 to 3.37 Å (×2). The sheet bends by 0.2 Å across the cell.", "largest_moments_μB": ["Sn 0.62", "Sn 0.05", "Sn 0.05"], "Bader_charges_e": ["In +0.73"], "one_electron_levels_in_the_gap_eV": {"HSE06": ["0.07: up, filled, 61% on Sn, 38% on O", "0.45: up, filled, 55% on In, 28% on O, 17% on Sn", "0.07: down, filled, 61% on Sn, 38% on O", "0.45: down, filled, 55% on In, 28% on O, 17% on Sn"], "r²SCAN+rVV10 with spin–orbit coupling": ["0.09 (×2): filled", "0.12 (×4): filled", "0.62 (×2): filled", "2.37: filled", "3.20: empty"]}, "charge_correction_eV": 2.79, "nearest_atoms": ["In 0.00 0.00 1.45", "O 1.95 -0.03 0.11", "O -0.02 1.95 0.11", "O -0.01 -2.00 -0.20", "O -2.00 0.00 -0.21", "Sn 1.82 1.82 -1.12"], "next_states_found": [{"higher_by_eV": {"HSE06": 0.2}, "net_spin_μB": 1, "structure": "One O lies 0.83 Å along the normal and 0.56 Å sideways from a site of O, with 3 Sn at 2.09 (×2) and 2.14 Å. From it, that site's other neighbours are 1 Sn at 3.18 Å. One In lies 0.28 Å outwards from a site of Sn, with 4 O at 2.43, 2.48 (×2) and 2.50 Å. The sheet bends by 0.2 Å across the cell."}, {"higher_by_eV": {"HSE06": 1.4}, "net_spin_μB": 1, "structure": "One O lies 0.75 Å along the normal and 0.65 Å sideways from a site of O, with 3 Sn at 2.09, 2.12 and 2.19 Å. One O lies 0.51 Å along the normal and 0.83 Å sideways from a site of O, with 2 Sn at 2.09 and 2.15 Å and 1 In at 2.13 Å. One Sn lies 1.01 Å outwards and 0.72 Å sideways from a site of Sn, with 1 O at 2.21 Å and 1 In at 2.90 Å. From it, that site's other neighbours are 2 O at 3.51 and 4.05 Å. One In lies 1.63 Å inwards and 0.38 Å sideways from a site of Sn, with 3 O at 2.12 (×2) and 2.20 Å and 3 Sn at 2.90, 3.05 and 3.12 Å. Of the host's atoms, these have drawn apart: O–Sn from 2.22 to 2.81 Å. The sheet bends by 0.3 Å across the cell."}]}], "lowest_neutral_shapes_of_the_search": [{"method": "r²SCAN+rVV10, roughly, in the small cell", "above_the_lowest_eV": 0.0, "net_spin_μB": 1, "structure": "One In lies 0.15 Å inwards and 0.14 Å sideways from a site of Sn, with 4 O at 2.18 (×2) and 2.21 (×2) Å."}, {"method": "r²SCAN+rVV10, roughly, in the small cell", "above_the_lowest_eV": 1.5, "net_spin_μB": 1, "structure": "One O lies 0.75 Å along the normal and 0.67 Å sideways from a site of O, with 1 In at 2.05 Å and 2 Sn at 2.15 Å. From it, that site's other neighbours are 3 O at 2.55, 2.70 and 2.98 Å and 1 Sn at 3.39 Å. One O lies 0.76 Å along the normal and 0.67 Å sideways from a site of O, with 1 In at 2.05 Å and 2 Sn at 2.15 Å. From it, that site's other neighbours are 3 O at 2.55, 2.70 and 2.98 Å and 1 Sn at 3.40 Å. One In lies 0.87 Å inwards from a site of Sn, with 4 O at 2.05 (×2) and 2.17 (×2) Å and 3 Sn at 3.11 (×2) and 3.19 Å."}], "run_times": ["r²SCAN+rVV10 single point in our DFT code (64 atoms): 26 s on 4 vCPUs (AMD EPYC).", "r²SCAN+rVV10 rough relaxations of the search, up to eight in turn, in our DFT code, 17 runs (64 atoms): 71 to 5,807 s each on 4 vCPUs (AMD EPYC, Intel Xeon).", "relaxations with a learned potential, and not DFT (64 atoms): 4 s on one shared H100.", "relaxations with the learned potential PET-MAD, and not DFT (64 atoms): 211 s on 16 vCPUs (AMD EPYC).", "r²SCAN+rVV10 single point in our DFT code, 6 runs (100 atoms): 30 to 103 s each on 16 vCPUs (AMD EPYC, Intel Xeon).", "r²SCAN+rVV10 relaxation in our DFT code, 10 runs (100 atoms): 108 to 561 s each on 16 vCPUs (AMD EPYC, Intel Xeon).", "HSE06 single point in our DFT code (100 atoms): 16 s on one H200.", "HSE06 relaxation in our DFT code, 8 runs (100 atoms): 15 to 23 s each on one H200.", "HSE06 relaxation in our DFT code, 5 runs (100 atoms): 18 to 112 s each on one H100.", "HSE06 search for a lower electronic state in our DFT code, 2 runs (100 atoms): 27 to 36 s each on one H200.", "r²SCAN+rVV10 search for a lower electronic state in our DFT code, 5 runs (100 atoms): 88 to 493 s each on 16 vCPUs (AMD EPYC, Intel Xeon).", "screened hybrid single point in our DFT code (100 atoms): 31 s on one H200.", "screened hybrid single point with a search for a lower electronic state in our DFT code, 2 runs (100 atoms): 34 to 80 s each on one H200.", "rev-vdW-DF2 single point in our DFT code (100 atoms): 28 s on 16 vCPUs (AMD EPYC).", "rev-vdW-DF2 relaxation with a search for a lower electronic state in our DFT code, 4 runs (100 atoms): 85 to 521 s each on 16 vCPUs (AMD EPYC, Intel Xeon).", "r²SCAN+rVV10 spin–orbit single point in our DFT code (100 atoms): 14 s on one H100.", "r²SCAN+rVV10 spin–orbit single point with a search for a lower electronic state in our DFT code, 3 runs (100 atoms): 10 to 21 s each on one H200.", "HSE06 search for a lower electronic state in our DFT code, 2 runs (100 atoms): 36 to 46 s each on one H100.", "screened hybrid single point with a search for a lower electronic state in our DFT code, 2 runs (100 atoms): 49 to 104 s each on one H100.", "r²SCAN+rVV10 spin–orbit single point with a search for a lower electronic state in our DFT code (100 atoms): 28 s on one H100."]}